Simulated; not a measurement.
{"formula": "LiPbNpO5", "space_group": "C2/c", "property": "electric field gradients and quadrupole couplings", "method": {"name": "r²SCAN", "program": "dft", "known_error": "In our tests on 74 crystals, 83 quadrupole couplings of various elements lay typically 10% from the measured ones, and within 25% four times in five, though small ones can be far off."}, "notes": ["The gradients are for atoms at rest. Vzz is the tensor's principal value of largest size. A coupling is the size of eQVzz/h, for the isotope's tabulated quadrupole moment Q (Stone, IAEA, INDC(NDS)-0833, 2021). A site's number counts its element's sites in the structure's order. The gradients are calculated with harder PAW data than usual, which can change the gradients at elements other than Np by about a tenth.", "Spin–orbit coupling is left out, which can move the gradients at and beside Pb and Np. In our tests it moved some heavy elements' by next to nothing, and Bi's in Bi₂Se₃ by over half.", "The remaining notes are on the crystal's structure and ground state.", "Where empty 5f levels set the gap, that in r²SCAN can be far narrower than a hybrid functional's, and we haven't tested it against measurement.", "With spin–orbit coupling a gap in r²SCAN is usually too narrow, so it needn't be nearer the real one than the gap without."], "caution": "Some of these results are doubtful; see the notes after them.", "values": {"sites": {"Li": {"Vzz_1e21_V_per_m2": -0.061, "asymmetry": 0.9, "isotope": "7Li", "quadrupole_coupling_size_MHz": 0.059, "highest_NQR_line_MHz": 0.033}, "Pb": {"Vzz_1e21_V_per_m2": 33.2, "asymmetry": 0.65}, "Np": {"Vzz_1e21_V_per_m2": 61.7, "asymmetry": 0.98}, "O1": {"Vzz_1e21_V_per_m2": -4.25, "asymmetry": 0.17, "isotope": "17O", "quadrupole_coupling_size_MHz": 2.63, "highest_NQR_line_MHz": 0.785}, "O2": {"Vzz_1e21_V_per_m2": 3.22, "asymmetry": 0.1, "isotope": "17O", "quadrupole_coupling_size_MHz": 1.99, "highest_NQR_line_MHz": 0.597}, "O3": {"Vzz_1e21_V_per_m2": -2.57, "asymmetry": 0.72, "isotope": "17O", "quadrupole_coupling_size_MHz": 1.59, "highest_NQR_line_MHz": 0.442}}}, "structure": {"cell": {"a": 7.083, "b": 9.531, "c": 8.07, "beta": 115.49}, "sites": [["Li", "4e", 0, 0.0561, 0.25], ["Pb", "4e", 0, 0.4322, 0.25], ["Np", "4c", 0.25, 0.25, 0], ["O", "4e", 0, 0.6747, 0.25], ["O", "8f", 0.0556, 0.1919, 0.0877], ["O", "8f", 0.2471, 0.4439, 0.0957]], "relaxed_in": "r²SCAN", "starting_structure": "a calculated one from the Alexandria database"}, "ground_state": {"method": "r²SCAN", "program": "dft", "energy_above_hull_meV_per_atom": 77, "magnetic_order": "none"}, "notes_on_the_results": {"notes": ["Where the asymmetry is near 1, Vzz's sign and axis say little."]}, "run_times": {"this_property": ["r²SCAN single point with electric field gradients (16 atoms, 160 k-points, 800 eV cutoff): 31 s on 16 vCPUs (Intel Xeon)."]}}